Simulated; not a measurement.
{"formula": "Sc4GaBiO", "space_group": "Cmcm", "property": "Bader charges", "method": {"name": "r²SCAN, with Bader's analysis of the density", "program": "our DFT code", "known_error": "In our tests on over 100 crystals, our DFT code's and VASP's mean charges of an element differed by 0.01 e in the median, and by about 0.3 e at most, in perchlorates, where our DFT code's match a calculation with all the electrons."}, "notes": ["A Bader charge is not an oxidation state: in a salt it's usually smaller, and in an alloy it also counts how the atoms share the space.", "Our own script averages the atoms' charges, and gives any maximum of the density on a bond between two like atoms of a non-metal or metalloid to those atoms.", "Electrons between the atoms, as in an electride, count as an atom's unless the density has a maximum there.", "The values leave out spin–orbit coupling.", "The remaining notes are on the crystal's structure and ground state.", "r²SCAN can give a metal moments that are too large, or that the real one lacks, and can choose the wrong order."], "values": {"mean_charges_e": {"Sc": 1.44, "Ga": -2.27, "Bi": -1.95, "O": -1.53}, "mean_basin_volumes_Å3": {"Sc": 12.7, "Ga": 35.6, "Bi": 39.9, "O": 12.4}}, "structure": {"cell": {"a": 5.987, "b": 15.454, "c": 6.001}, "sites": [["Sc", "4c", 0, 0.0679, 0.25], ["Sc", "4c", 0, 0.4108, 0.25], ["Sc", "8d", 0.25, 0.25, 0], ["Ga", "4c", 0, 0.8839, 0.25], ["Bi", "4c", 0, 0.6046, 0.25], ["O", "4c", 0, 0.259, 0.25]], "relaxed_in": "r²SCAN", "starting_structure": "a calculated one from the Alexandria database"}, "ground_state": {"method": "r²SCAN", "program": "our DFT code", "energy_above_hull_meV_per_atom": 88, "magnetic_order": "ferromagnetic"}, "run_times": {"this_property": ["Our DFT code, r²SCAN single point with Bader charges (14 atoms, 320 k-points, spin-polarised): 58 s on 16 vCPUs (Intel Xeon)."]}}